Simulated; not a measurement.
{"film": "amorphous InGaZnO₄ of low density (5.24 g/cm³)", "defect": "none", "method": "Plane-wave PAW DFT in VASP 6.6.1, with the potentials In_d, Ga_d_GW, Zn, O and H, at 450 eV, in a periodic amorphous cell of about 72 metal atoms, made self-consistent at the one k-point (¼, ¼, ¼). Each run begins with a rough one in PBEsol, which in a charged cell gives a BRMIX warning, as it starts from neutral atoms. Every run is a single point at a structure that r²SCAN relaxed in our DFT code, in a cell that a learned potential had quenched. r²SCAN and LAK are meta-GGAs, and HSE06 is a screened hybrid. A quadrupole coupling, as NMR sees it, is C_Q = eQV_zz/h, where V_zz is the largest principal value in size of the electric field gradient at the nucleus, with the atoms at rest and no spin. η is that tensor's asymmetry, from 0 to 1, and near 1 the sign of C_Q means little. Q is 2.85783 for ²H, −25.58 for ¹⁷O, 772 for ¹¹⁵In, 107 for ⁷¹Ga and 122 for ⁶⁷Zn, in mb (Pyykkö, Mol. Phys. 116, 1328, 2018), the last good to 8%. The cores are frozen, so their polarisation is left out. Semicore r²SCAN frees the s and p shells under the metals' d shells, with their _sv_GW potentials at 520 eV. In, Ga and Zn count as bonded to O within 2.65, 2.35 and 2.5 Å, and to H within 2.45, 2.2 and 2.25, and H to O within 1.3.", "film's_making": "The film is modelled by 8 cubic, periodic and stoichiometric cells of 168 atoms, with no surface and no hydrogen of their own. A learned potential cooled each from a melt, at 10 K/ps from 1,900 to 700 K, in a swollen box that it then released, which left it less dense, with wider voids. r²SCAN relaxed the cells to zero pressure, though a cube keeps a shear stress of about 1 GPa, and aged them: it put a vacancy (neutral, and +2) or a proton at each O, or a hydride beside each metal atom, relaxed, undid that and relaxed again, and kept any form that was over 0.04 eV lower with no O–O or metal–metal bond. A wider search can still find lower ones. A sputtered or ALD film isn't made so, and its structure may differ.", "known_errors": "Against PySCF's r²SCAN with all electrons in 11 small molecules, the gradients at In, Ga and Zn were on average 10 to 12% too small with the usual potentials, and 2 to 4% with semicore ones, which free the next s and p shells. With either they were about 4% too small at O, and 3% too large at H. In four cells of amorphous InGaZnO₄, semicore potentials raised In's by 10%, Ga's by 9% and Zn's by 4%. No value here is corrected for that. In five defects' cells with the usual potentials, a cutoff of 600 eV or four k-points moved an element's in r²SCAN by under 1% on average. No larger cell was tried, and no second code has repeated a film.", "lab_check": "Against seven measured couplings of Zn, Ga and O in crystalline oxides and hydroxides, r²SCAN's median miss was 20%, which misses our bar of 15%, LAK's 20% and HSE06's 18%. r²SCAN's were 20 to 26% too small at three Ga, 43% at the one Zn, and up to 17% too large at three O. With semicore potentials, which we tried afterwards, its median miss was 18%. We found none at In or H, or in a film.", "series": "Quadrupole couplings: perfect cells of amorphous InGaZnO₄ of low density (5.24 g/cm³)", "cell": {"name": "cell 5", "atoms": "In24 Ga24 Zn24 O96", "side_Å": 13.19, "film's_density_g/cm³": 5.24}, "¹¹⁵In": {"columns": "the atom (and its neighbours), its shortest and longest bonds in Å, C_Q in MHz in r²SCAN, LAK, HSE06 and semicore r²SCAN, and η in r²SCAN", "rows": ["0 (5 O) 2.06 2.33 -244 -240 -258 268 0.91", "1 (5 O) 2.09 2.31 -188 -184 -198 -202 0.55", "2 (5 O) 2.10 2.19 -148 -145 -156 -170 0.89", "3 (5 O) 2.08 2.30 -195 -192 -205 -200 0.74", "4 (5 O) 2.04 2.26 269 266 282 295 0.70", "5 (6 O) 2.09 2.33 -235 -235 -248 -242 0.68", "6 (5 O) 2.08 2.23 158 155 165 177 0.41", "7 (5 O) 2.09 2.20 -223 -220 -237 -246 0.62", "8 (4 O) 2.05 2.10 303 297 321 344 0.52", "9 (5 O) 2.02 2.37 -274 -271 -291 -292 0.56", "10 (6 O) 2.05 2.34 -289 -287 -302 -300 0.78", "11 (6 O) 2.08 2.54 159 157 167 177 0.72", "12 (6 O) 2.10 2.38 -188 -186 -198 -204 0.93", "13 (5 O) 2.07 2.29 -174 -172 -181 -184 0.41", "14 (5 O) 2.02 2.35 235 229 247 261 0.51", "15 (6 O) 2.05 2.42 -270 -269 -283 -294 0.63", "16 (5 O) 2.00 2.33 -325 -323 -347 -354 0.33", "17 (5 O) 2.06 2.27 106 104 112 118 0.83", "18 (6 O) 2.05 2.56 -250 -250 -261 -262 0.52", "19 (5 O) 2.06 2.27 295 291 309 319 0.73", "20 (5 O) 2.07 2.36 -155 -153 -164 -176 0.31", "21 (5 O) 2.06 2.25 -168 -165 -176 -169 0.54", "22 (5 O) 2.07 2.26 206 205 215 219 0.87", "23 (5 O) 2.09 2.21 184 182 195 207 0.76"], "mean_size_of_C_Q_MHz": {"all": {"r²SCAN": 218, "LAK": 216, "HSE06": 230, "semicore r²SCAN": 237}, "the 17 with 5 O": {"r²SCAN": 208, "LAK": 206, "HSE06": 220, "semicore r²SCAN": 227}, "the 6 with 6 O": {"r²SCAN": 232, "LAK": 231, "HSE06": 243, "semicore r²SCAN": 247}}}, "⁷¹Ga": {"columns": "the atom (and its neighbours), its shortest and longest bonds in Å, C_Q in MHz in r²SCAN, LAK, HSE06 and semicore r²SCAN, and η in r²SCAN", "rows": ["24 (4 O) 1.77 1.85 -14.7 -14.6 -15.4 -16.3 0.58", "25 (4 O) 1.81 1.91 18.3 18.3 18.9 19.8 0.18", "26 (4 O) 1.81 1.87 -5.5 -5.6 -5.7 -6.1 0.47", "27 (4 O) 1.81 1.85 12.8 12.9 13.1 13.6 0.68", "28 (4 O) 1.79 1.86 14.8 14.7 15.2 16.4 0.87", "29 (4 O) 1.82 1.88 13.4 13.5 14.0 15.0 0.55", "30 (4 O) 1.80 1.90 12.1 12.1 12.7 13.5 0.92", "31 (4 O) 1.82 1.88 12.0 12.0 12.7 13.5 0.23", "32 (4 O) 1.81 1.86 -14.4 -14.5 -15.0 -15.4 0.47", "33 (4 O) 1.81 1.88 -12.3 -12.2 -12.8 -13.4 0.43", "34 (4 O) 1.80 1.95 24.4 24.4 25.5 26.3 0.81", "35 (4 O) 1.83 1.90 11.8 11.8 12.3 13.2 0.51", "36 (4 O) 1.80 1.89 -14.7 -14.7 -15.3 -16.2 0.69", "37 (4 O) 1.81 1.89 11.7 11.8 12.3 12.9 0.08", "38 (4 O) 1.82 1.85 -13.5 -13.6 -14.2 -15.1 0.29", "39 (4 O) 1.81 1.87 14.7 14.9 15.5 16.5 0.48", "40 (4 O) 1.83 1.88 -21.6 -21.6 -22.6 -23.8 0.47", "41 (4 O) 1.82 1.89 10.8 10.8 11.2 11.9 0.35", "42 (5 O) 1.84 2.13 11.7 11.9 12.2 11.7 0.72", "43 (4 O) 1.86 1.93 22.5 22.5 23.5 24.4 0.69", "44 (4 O) 1.80 1.91 18.2 18.2 18.9 19.7 0.69", "45 (4 O) 1.85 1.91 13.0 13.0 13.4 14.6 0.33", "46 (4 O) 1.80 1.90 -13.5 -13.4 -14.1 -14.4 0.68", "47 (4 O) 1.81 1.90 -21.6 -21.7 -22.5 -23.6 0.24"], "mean_size_of_C_Q_MHz": {"all": {"r²SCAN": 14.8, "LAK": 14.8, "HSE06": 15.4, "semicore r²SCAN": 16.1}, "the 23 with 4 O": {"r²SCAN": 14.9, "LAK": 14.9, "HSE06": 15.5, "semicore r²SCAN": 16.3}}}, "⁶⁷Zn": {"columns": "the atom (and its neighbours), its shortest and longest bonds in Å, C_Q in MHz in r²SCAN, LAK, HSE06 and semicore r²SCAN, and η in r²SCAN", "rows": ["48 (4 O) 1.93 2.01 10.5 10.6 10.9 11.1 0.90", "49 (4 O) 1.90 2.06 -23.1 -23.3 -24.3 -23.1 0.44", "50 (4 O) 1.88 2.17 -30.9 -31.0 -32.3 -31.5 0.64", "51 (4 O) 1.88 2.06 25.5 26.0 26.2 25.9 0.27", "52 (3 O) 1.84 1.95 51.5 52.3 52.1 53.6 0.57", "53 (4 O) 1.95 2.10 17.0 17.3 17.1 18.2 0.40", "54 (4 O) 1.92 2.07 -15.6 -15.9 -16.2 -16.4 0.53", "55 (5 O) 1.99 2.19 -17.0 -17.3 -17.3 -17.6 0.71", "56 (3 O) 1.86 1.88 56.3 56.9 57.0 58.4 0.25", "57 (4 O) 1.93 2.03 -19.7 -20.1 -20.7 -20.2 0.51", "58 (4 O) 1.90 2.02 -17.3 -17.4 -18.0 -18.0 0.50", "59 (5 O) 1.99 2.29 17.9 18.2 18.1 19.0 0.66", "60 (5 O) 1.99 2.19 19.5 20.0 19.7 19.9 0.73", "61 (4 O) 1.95 2.03 -13.0 -13.3 -13.6 -13.9 0.79", "62 (4 O) 1.93 2.03 29.0 29.5 29.5 29.5 0.40", "63 (4 O) 1.89 1.98 21.4 21.7 21.8 21.9 0.55", "64 (5 O) 1.99 2.15 13.3 13.6 13.5 13.9 0.26", "65 (4 O) 1.96 2.14 18.4 18.8 18.8 19.6 0.84", "66 (4 O) 1.93 2.09 -23.0 -23.3 -23.9 -24.6 0.82", "67 (4 O) 1.90 2.13 -20.4 -20.7 -21.2 -21.7 0.69", "68 (4 O) 1.91 2.03 34.9 35.4 35.2 35.6 0.11", "69 (4 O) 1.94 2.00 -10.2 -10.3 -10.5 -10.5 0.29", "70 (4 O) 1.91 2.04 25.0 25.3 25.4 25.4 0.49", "71 (4 O) 1.93 2.08 20.4 20.8 20.9 21.0 0.24"], "mean_size_of_C_Q_MHz": {"all": {"r²SCAN": 23.0, "LAK": 23.3, "HSE06": 23.5, "semicore r²SCAN": 23.8}, "the 18 with 4 O": {"r²SCAN": 20.9, "LAK": 21.2, "HSE06": 21.5, "semicore r²SCAN": 21.6}, "the 4 with 5 O": {"r²SCAN": 16.9, "LAK": 17.3, "HSE06": 17.1, "semicore r²SCAN": 17.6}}}, "¹⁷O": {"columns": "the atom (and its neighbours), its shortest and longest bonds in Å, C_Q in MHz in r²SCAN, LAK, HSE06 and semicore r²SCAN, and η in r²SCAN", "rows": ["72 (InGaZn) 1.82 2.09 5.49 5.08 5.70 5.48 0.93", "73 (In3) 2.07 2.16 4.39 4.02 4.64 4.38 0.73", "74 (InGa2) 1.85 2.09 5.44 4.96 5.68 5.42 0.29", "75 (In2GaZn) 1.86 2.19 3.16 3.06 3.27 3.15 0.38", "76 (In2Ga) 1.81 2.10 -4.12 -3.87 4.32 -4.13 0.97", "77 (Ga2Zn) 1.83 1.97 4.74 4.47 4.90 4.74 0.66", "78 (InGaZn) 1.80 2.12 5.57 5.09 5.79 5.56 0.65", "79 (In2Ga) 1.81 2.20 5.60 5.14 5.83 5.61 0.55", "80 (InGaZn) 1.86 2.21 5.29 4.92 5.52 5.29 0.62", "81 (In2GaZn) 1.87 2.56 2.84 2.66 2.93 2.84 0.22", "82 (InGaZn) 1.80 2.09 5.74 5.36 5.96 5.74 0.40", "83 (InGaZn) 1.83 2.07 5.01 4.61 5.23 5.01 0.32", "84 (In2Zn2) 1.88 2.27 -0.72 -0.63 -0.81 -0.72 0.88", "85 (InGaZn) 1.82 2.09 4.47 4.06 4.70 4.47 0.45", "86 (InGaZn) 1.83 2.30 4.46 4.22 4.54 4.46 0.30", "87 (InGaZn) 1.81 2.09 4.21 3.91 4.39 4.21 0.77", "88 (In2Zn2) 1.99 2.25 -1.93 -1.83 -1.96 -1.90 0.76", "89 (InGaZn) 1.82 2.02 5.31 4.93 5.52 5.31 0.61", "90 (Ga2Zn) 1.81 1.92 5.61 5.23 5.79 5.62 0.57", "91 (InGaZn) 1.84 2.08 4.43 4.06 4.65 4.43 0.68", "92 (InGaZn2) 1.85 2.19 -2.34 -2.16 -2.51 -2.33 0.45", "93 (GaZn2) 1.84 1.90 4.73 4.39 4.92 4.73 0.41", "94 (In2Zn2) 1.92 2.23 1.65 1.59 1.67 1.63 0.76", "95 (In3Zn) 2.06 2.27 3.71 3.43 3.89 3.70 0.35", "96 (In2GaZn) 1.93 2.26 2.41 2.32 2.41 2.40 0.63", "97 (InGaZn) 1.82 2.06 4.74 4.34 4.95 4.74 0.49", "98 (InGaZn) 1.85 2.12 5.49 5.23 5.65 5.48 0.30", "99 (GaZn3) 1.90 2.02 2.35 2.22 2.41 2.35 0.70", "100 (InGaZn) 1.82 2.05 5.49 5.02 5.71 5.49 0.56", "101 (InGa2) 1.87 2.20 6.68 6.26 6.88 6.69 0.53", "102 (InGa2) 1.88 2.10 3.04 2.77 3.13 3.05 0.47", "103 (In3) 2.05 2.12 2.72 2.47 2.88 2.70 0.26", "104 (InGa2) 1.84 2.10 5.38 4.93 5.67 5.39 0.08", "105 (In2GaZn) 1.83 2.54 2.13 -1.98 2.32 -2.14 0.99", "106 (GaZn2) 1.81 1.95 4.05 3.85 4.20 4.06 0.94", "107 (In3Zn) 2.03 2.26 -2.59 -2.49 -2.72 -2.58 0.80", "108 (In3Ga) 2.06 2.30 2.53 2.34 2.65 2.52 0.39", "109 (Ga2Zn) 1.81 2.01 4.43 4.18 4.53 4.44 0.37", "110 (Zn4) 1.88 2.06 1.18 1.22 1.13 1.15 0.33", "111 (InGa2) 1.85 2.17 4.05 3.79 4.22 4.07 0.82", "112 (InGaZn) 1.83 2.12 5.68 5.36 5.87 5.68 0.59", "113 (In2Ga) 1.83 2.18 5.76 5.30 6.03 5.75 0.32", "114 (InGaZn) 1.87 2.06 5.05 4.74 5.20 5.05 0.32", "115 (In2Zn2) 1.97 2.29 -1.84 -1.77 -1.97 -1.85 0.09", "116 (In3) 2.09 2.14 6.33 5.76 6.63 6.32 0.33", "117 (GaZn2) 1.84 1.98 3.44 3.24 3.45 3.45 0.32", "118 (In2Zn2) 2.03 2.29 -1.91 -1.83 -1.95 -1.91 0.83", "119 (InZn3) 1.92 2.17 -2.18 -1.95 -2.37 -2.19 0.53", "120 (InGaZn2) 1.86 2.34 3.97 3.77 4.10 3.97 0.23", "121 (In2Zn) 1.90 2.13 5.49 5.02 5.68 5.48 0.55", "122 (In2GaZn) 1.85 2.38 4.12 3.83 4.29 4.13 0.44", "123 (InGa2) 1.85 2.18 5.12 4.71 5.35 5.14 0.95", "124 (InGaZn) 1.86 2.09 5.89 5.43 6.14 5.88 0.26", "125 (InGaZn) 1.85 2.11 5.60 5.27 5.77 5.59 0.50", "126 (In2Ga) 1.84 2.11 4.87 4.56 5.09 4.87 0.29", "127 (InGaZn) 1.87 2.24 4.75 4.39 4.94 4.75 0.67", "128 (GaZn2) 1.82 1.99 4.59 4.14 4.79 4.59 0.44", "129 (InGa2) 1.81 2.08 5.80 5.42 6.03 5.81 0.40", "130 (InGa2) 1.82 2.05 5.05 4.64 5.27 5.06 0.21", "131 (In3Ga) 1.93 2.33 -2.30 -2.27 -2.34 -2.29 0.55", "132 (Ga2Zn) 1.84 1.93 5.51 5.10 5.71 5.52 0.66", "133 (GaZn3) 1.84 2.03 2.31 2.25 2.38 2.31 0.58", "134 (Ga2Zn) 1.83 2.09 4.62 4.24 4.79 4.63 0.68", "135 (Zn3) 1.93 1.96 -3.08 -2.81 -3.19 -3.07 0.72", "136 (In2GaZn) 1.93 2.22 2.89 2.62 3.07 2.90 0.88", "137 (In2Ga2) 1.91 2.42 3.49 3.30 3.56 3.49 0.72", "138 (In2Zn2) 2.02 2.15 1.47 1.34 1.62 1.46 0.09", "139 (In3) 2.08 2.26 -2.20 -1.92 -2.42 -2.18 0.60", "140 (InGaZn) 1.86 2.10 5.76 5.43 5.95 5.75 0.49", "141 (Ga2Zn) 1.87 2.07 4.83 4.49 5.01 4.84 0.74", "142 (Ga2) 1.77 1.80 5.04 4.74 5.21 5.06 0.54", "143 (In2Zn2) 1.90 2.23 4.25 3.96 4.45 4.23 0.21", "144 (InGa2Zn) 1.89 2.31 2.71 2.57 2.84 2.73 0.13", "145 (In2Ga) 1.82 2.15 4.07 3.69 4.30 4.08 0.31", "146 (In3Ga) 1.86 2.36 2.29 2.16 2.38 2.29 0.76", "147 (In2Zn) 1.90 2.09 4.50 4.10 4.72 4.50 0.50", "148 (InGaZn) 1.81 2.04 5.43 4.94 5.67 5.44 0.71", "149 (InGaZn2) 1.80 2.34 3.41 -3.10 3.57 3.41 0.93", "150 (InGaZn) 1.84 2.08 -4.70 -4.37 -4.93 -4.71 0.99", "151 (Ga2Zn) 1.84 2.04 5.55 5.24 5.70 5.57 0.90", "152 (In2Zn2) 1.98 2.19 2.38 2.34 2.46 2.36 0.17", "153 (InGa2) 1.83 2.12 5.27 4.89 5.47 5.29 0.28", "154 (In2Zn) 1.91 2.09 3.20 2.88 3.37 3.21 0.65", "155 (In2Ga) 1.85 2.15 3.40 3.13 3.60 3.39 0.12", "156 (InGa2Zn) 1.89 2.35 -2.64 -2.46 -2.78 -2.65 0.87", "157 (InGaZn) 1.79 2.06 -3.99 -3.70 -4.23 -4.00 0.90", "158 (In2GaZn) 2.03 2.29 -1.86 -1.82 -1.82 -1.85 0.49", "159 (InGaZn) 1.80 2.19 -3.40 -3.06 -3.61 -3.41 0.75", "160 (InGaZn) 1.82 2.05 -4.18 -3.91 -4.38 -4.18 0.92", "161 (InGaZn2) 1.90 2.19 -3.07 -2.97 -3.20 -3.08 0.91", "162 (In2GaZn) 1.90 2.26 -2.17 -1.99 -2.27 -2.18 0.76", "163 (InGa2) 1.86 2.12 5.44 4.95 5.68 5.44 0.18", "164 (In3Zn) 2.08 2.37 4.02 3.77 4.22 4.01 0.49", "165 (InGaZn) 1.84 2.09 3.77 3.45 3.99 3.77 0.61", "166 (GaZn2) 1.83 2.01 -4.58 -4.44 -4.74 -4.59 0.80", "167 (InGa2) 1.82 2.07 5.79 5.33 6.03 5.80 0.32"], "mean_size_of_C_Q_MHz": {"all": {"r²SCAN": 4.03, "LAK": 3.75, "HSE06": 4.2, "semicore r²SCAN": 4.03}, "the 62 with 3 metals": {"r²SCAN": 4.8, "LAK": 4.44, "HSE06": 4.99, "semicore r²SCAN": 4.8}, "the 33 with 4 metals": {"r²SCAN": 2.57, "LAK": 2.42, "HSE06": 2.68, "semicore r²SCAN": 2.57}}}, "run_times": ["r²SCAN ground state, with core levels and field gradients, in VASP (168 atoms): 764 s on 16 vCPUs (Intel Xeon).", "LAK ground state, with core levels and field gradients, in VASP (168 atoms): 965 s on 16 vCPUs (AMD EPYC).", "HSE06 ground state, with core levels and field gradients, in VASP (168 atoms): 5,235 s on 16 vCPUs (AMD EPYC).", "semicore r²SCAN ground state, with core levels and field gradients, in VASP (168 atoms): 2,767 s on 16 vCPUs (AMD EPYC)."]}